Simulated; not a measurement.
{"formula": "Cr2RhIr", "space_group": "Pmmm", "property": "magnetic ground state among collinear orders", "method": {"name": "r²SCAN", "program": "dft", "known_error": "On metals of V to Ni other than oxides and halides in our tests, it told rightly whether a magnet has a net moment or is an antiferromagnet in 82 of 96, made strong magnets' net moments 14% too large on average, and gave moments to 13 of 22 that have no magnetic order. Its competing phases and elements may have used any of our builds. Put on one zero, their energies agreed within 0.13 meV per atom in nine of ten, but about one magnetic run in fifty ended in another state."}, "notes": ["The moments are spins alone, and a site's is that within a sphere whose radius is about 0.4 of its atom's shortest bond.", "The values with spin–orbit coupling rest on a further run, with no atom moved and the spins started along c. All the others leave it out.", "r²SCAN puts the magnetic metals Cr, Fe and Co too low in energy beside many of their compounds, so one that has been made can seem unstable, most of all where that element is among its competing phases.", "Plain r²SCAN's moments in the antiferromagnetic metals that we tested were about right where the measured ones are large, but 1 to 2 μB too high where those are about 2 μB or less. Plain r²SCAN also gives moments, small or large, to many metals that have no magnetic order.", "r²SCAN's large moments on Cr made several metals' volumes over 5% too large in our tests."], "caution": "Some of these results are doubtful; see the notes after them.", "structure": {"cell": {"a": 2.716, "b": 3.687, "c": 5.435}, "sites": [["Cr", "2q", 0, 0, 0.251], ["Rh", "1f", 0.5, 0.5, 0], ["Ir", "1h", 0.5, 0.5, 0.5]], "relaxed_in": "r²SCAN", "starting_structure": "a calculated one from the Alexandria database"}, "values": {"magnetic_order": "antiferromagnetic", "kind_of_order_is_decided_in_this_method": true, "net_moment_μB_per_formula_unit": 0.0, "site_moments_μB": {"Cr": [2.78, -2.78]}, "with_spin_orbit": {"sizes_of_spin_moments_μB": {"Cr": 2.77}}, "without_it_on_the_same_k_points": {"sizes_of_spin_moments_μB": {"Cr": 2.78}}, "list_of_orders": [{"order": "the ground state's order (spins opposed in all of the Cr–Cr pairs at 2.72 Å, none at 3.69 Å and none at 3.83 Å)", "energy_meV_per_magnetic_atom": -298}, {"order": "spins opposed in half of the Cr–Cr pairs at 2.72 Å, all at 3.69 Å and all at 3.83 Å", "energy_meV_per_magnetic_atom": -222}, {"order": "spins opposed in all of the Cr–Cr pairs at 2.72 Å, all at 3.69 Å and none at 3.83 Å", "energy_meV_per_magnetic_atom": -193}, {"order": "spins opposed in 3/4 of the Cr–Cr pairs at 2.72 Å, all at 3.69 Å and all at 3.83 Å", "energy_meV_per_magnetic_atom": -176}, {"order": "parallel spins", "energy_meV_per_magnetic_atom": 0}]}, "ground_state": {"method": "r²SCAN", "program": "dft", "energy_above_hull_meV_per_atom": 11}, "notes_on_the_results": {"notes": ["By their coarse meshes of k-points, the list's energies can be several meV off.", "Spins are opposed in all of the Cr–Cr pairs at 2.72 Å and in none at 3.69 Å. The spins form alternating (102) layers, 1.9 Å apart.", "This is the lowest state found from 26 collinear starts. The list's distances and energies, per Cr, are from rougher runs with fewer k-points, on one structure close to the final one. With the two compared states relaxed and with the full k-points, this state lies 242 meV per Cr below parallel spins. The list leaves out further states, from −152 up."]}}